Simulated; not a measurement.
{"formula": "YMg2Au3", "space_group": "P-3m1", "property": "optical response and colour of a metal", "method": {"name": "r²SCAN", "program": "dft", "known_error": "In our tests on 21 metals, its reflectance near 633 nm missed the measured one by 4 percentage points in the median, but by 19 to 28 in copper, TiN and AuAl₂, and in an earlier test by 38 in VN."}, "notes": ["The spectrum is that of independent particles, without local fields or spin–orbit coupling. The free electrons' damping isn't calculated, but taken as 0.1 eV. The transitions between bands are smeared by 0.1 eV, and their lifetimes, which would smooth peaks and dips, are left out.", "A reflectance is a flat surface's at normal incidence, and the colour is that of its mirror reflection in daylight. They and ε are means over polarisations. The film is free-standing and has that mean ε, and the sunlight is AM1.5G. The sphere is far smaller than the wavelength, and a value for a range is a mean over photon energy.", "r²SCAN puts the filled d bands of Au too high, so any transitions from them begin too low, in a true metal by some tenths of an eV.", "The lowest plasmon is taken as the first energy at which ε₁ rises through zero with an ε₂ under 2, or under 5 if that zero is sharp. The strongest peak of energy loss can lie far higher. Over 8 eV ε₁ often grazes zero, so the plasmon can be many eV wide, and another zero could have counted. Its energy hasn't been tested against measurement."], "values": {"unscreened_plasma_energy_of_free_electrons_eV": 4.97, "least_unscreened_plasma_energy_over_polarisations_eV": 4.05, "polarisation_of_plasmon_and_onset": "across c", "lowest_plasmon_eV": 11.14, "interband_onset_eV": null, "reflectance_percent": {"450 nm": 58, "550 nm": 65, "633 nm": 77, "650 nm": 78}, "permittivity_at_633_nm": {"ε1": -14, "ε2": 9.0}, "interband_ε2": {"0.5 eV": 137, "0.75 eV": 57, "1 eV": 39, "1.25 eV": 27, "1.5 eV": 17, "2 eV": 8.4, "3 eV": 7.5, "5 eV": 4.3}, "plasmonic_quality_−ε1/ε2_at_633_nm": 1.5, "colour_CIELAB": {"L*": 85, "a*": 6, "b*": 7, "C*": 9}, "sunlight_absorbed_by_an_opaque_piece_percent": 25, "daylight_through_a_10_nm_film_percent": 39, "width_of_hyperbolic_range_eV": 0.0, "absorption_of_a_small_sphere_in_water_um2_per_um3": {"400 to 700 nm": 25, "700 to 1350 nm": 2.6}, "mean_interband_ε2_from_800_to_2500_nm": 47}, "structure": {"cell": {"a": 4.683, "c": 12.476}, "sites": [["Y", "2d", "1/3", "2/3", 0.174], ["Mg", "1a", 0, 0, 0], ["Mg", "1b", 0, 0, 0.5], ["Mg", "2d", "1/3", "2/3", 0.6508], ["Au", "2c", 0, 0, 0.2802], ["Au", "2d", "1/3", "2/3", 0.4214], ["Au", "2d", "1/3", "2/3", 0.937]], "relaxed_in": "r²SCAN", "starting_structure": "a calculated one from the Alexandria database"}, "ground_state": {"method": "r²SCAN", "program": "dft", "energy_above_hull_meV_per_atom": 19, "magnetic_order": "none"}, "notes_on_the_results": {"notes": ["The free electrons' plasma energy is 4.97 eV (5.4 across c and 4.0 along c). The plasmon is given for light polarised across c, where the crystal conducts best. With the transitions between bands, the lowest plasmon lies at 11.14 eV, where that polarisation's ε₁ rises through zero and ε₂, with the free electrons' part, is 1.5.", "Up to 8 eV, the mean ε₂ of the transitions between bands has a local peak of 5.0 at 5.8 eV. For light polarised across c, the ε₂ of the transitions between bands is already over 1 at 0.3 eV, the lowest energy that is looked at, so no onset is given. A clear window, in which it stays under 1 just above the plasmon, is looked for only where the plasmon lies under 5 eV.", "The absorption of a small sphere of it in water has no strong, clear peak between 0.5 and 5 eV, but rises to 85 μm² per μm³ by 5 eV. The sphere's plasmon needs ε₁ near −3.5 and a small ε₂.", "From 5.21 eV to 5.81 eV, ε₁ is negative for one polarisation and positive for another. But to count as hyperbolic it has to be larger in size than ε₂ in both, and no such range is 0.05 eV wide. Within that stretch it comes nearest at 5.73 eV, where ε is −0.29 + 4.8i across c and 0.33 + 5.4i along c."]}, "run_times": {"this_property": ["r²SCAN single point with independent-particle optics (12 atoms, 243 k-points, 169 bands, k·p interpolation between the k-points): 1.7 min on 4 vCPUs (AMD EPYC)."]}}